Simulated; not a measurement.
{"formula": "CaMnSe2", "space_group": "P-3m1", "property": "electric field gradients and quadrupole couplings", "method": {"name": "r²SCAN", "program": "dft", "known_error": "In our tests on 74 crystals, none a known magnet or with a U, 83 quadrupole couplings lay typically 10% from the measured ones, but small ones can be far off, and in four salts with nearly degenerate d orbitals Fe's Mössbauer splittings were mostly 1.6 to 3 times too large."}, "notes": ["The gradients are for atoms at rest. Vzz is the tensor's principal value of largest size. A coupling is the size of eQVzz/h, for the isotope's tabulated quadrupole moment Q (Stone, IAEA, INDC(NDS)-0833, 2021).", "The gradients are those of the magnetic state, whose order, uneven filling of the orbitals or slight distortion can give a site a gradient or an asymmetry that the structure's symmetry forbids. Where it makes a site's atoms differ, the largest is given. An NQR line leaves out the hyperfine field of that order, which would split it.", "The remaining notes are on the crystal's structure and ground state.", "r²SCAN can choose the wrong magnetic order, or give one to a crystal that really has none."], "caution": "The crystal's structure or ground state is in some doubt; see the notes after the results.", "values": {"sites": {"Ca": {"Vzz_1e21_V_per_m2": -1.06, "asymmetry": 0.01, "isotope": "43Ca", "quadrupole_coupling_size_MHz": 1.04, "highest_NQR_line_MHz": 0.224}, "Mn": {"Vzz_1e21_V_per_m2": -0.155, "asymmetry": 0.1, "Vzz_axis": "at 51° to its shortest bond (to Se)", "isotope": "55Mn", "quadrupole_coupling_size_MHz": 1.23, "highest_NQR_line_MHz": 0.369}, "Se": {"Vzz_1e21_V_per_m2": 0.5, "asymmetry": 0.47}}}, "structure": {"cell": {"a": 3.976, "c": 6.758}, "sites": [["Ca", "1a", 0, 0, 0], ["Mn", "1b", 0, 0, 0.5], ["Se", "2d", "1/3", "2/3", 0.2729]], "relaxed_in": "r²SCAN", "starting_structure": "a calculated one from the Alexandria database"}, "ground_state": {"method": "r²SCAN", "program": "dft", "energy_above_hull_meV_per_atom": 86, "magnetic_order": "antiferromagnetic"}, "notes_on_the_results": {"notes": ["By Löwdin's projections, Mn's d orbitals hold 5.32 electrons, and dxy + dx²−y² − (dxz + dyz)/2 − dz² is 0.00, with z along the axis of Vzz. These counts move charge from anions to cations, so they compare only between sites with like neighbours, and to about 0.03 electron. A positive imbalance makes Vzz more positive, but uneven p orbitals, which aren't counted, often outweigh it.", "The remaining notes are on the crystal's structure and ground state.", "Another structure of this formula, one from the Materials Project in space group R-3m, lies 27 meV per atom below the crystal.", "A non-collinear magnetic order, of which none was calculated, is likely to be lower.", "Without a U, the gap in r²SCAN of a compound with moments on an open d shell can be several times too narrow."]}, "run_times": {"this_property": ["r²SCAN single point with electric field gradients (16 atoms, 144 k-points, spin-polarised): 32 s on 16 vCPUs (AMD EPYC).", "r²SCAN single point (16 atoms, 144 k-points, spin-polarised): 32 s on 16 vCPUs (AMD EPYC).", "Together these used 17 vCPU-minutes."]}}